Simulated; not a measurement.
{"formula": "BaCa(BO3)F", "space_group": "Cm", "property": "Bader charges", "method": {"name": "r²SCAN, with Bader's analysis of the density", "program": "our DFT code", "known_error": "In our tests on over 100 crystals, our DFT code's and VASP's mean charges of an element differed by 0.01 e in the median, and by about 0.3 e at most, in perchlorates, where our DFT code's match a calculation with all the electrons."}, "notes": ["A Bader charge is not an oxidation state: in a salt it's usually smaller, and in an alloy it also counts how the atoms share the space.", "Our own script averages the atoms' charges, and gives any maximum of the density on a bond between two like atoms of a non-metal or metalloid to those atoms.", "The remaining notes are on the crystal's structure and ground state.", "The gap in r²SCAN is typically 20 to 30% too narrow, by our tests."], "values": {"mean_charges_e": {"Ba": 1.66, "Ca": 1.61, "B": 2.39, "O": -1.6, "F": -0.85}, "mean_basin_volumes_Å3": {"Ba": 24.8, "Ca": 11.0, "B": 1.8, "O": 16.4, "F": 15.6}}, "structure": {"cell": {"a": 8.765, "b": 15.895, "c": 4.416, "beta": 90.7}, "sites": [["Ba", "2a", 0, 0, 0], ["Ba", "4b", 0.0787, 0.3493, 0.9376], ["Ca", "2a", 0.3355, 0, 0.4915], ["Ca", "4b", 0.4087, 0.3056, 0.438], ["B", "2a", 0.7094, 0, 0.4642], ["B", "4b", 0.2192, 0.1629, 0.4529], ["O", "2a", 0.5911, 0, 0.6681], ["O", "4b", 0.1203, 0.0951, 0.4675], ["O", "4b", 0.1611, 0.244, 0.4469], ["O", "4b", 0.2696, 0.4252, 0.3634], ["O", "4b", 0.3756, 0.1508, 0.445], ["F", "2a", 0.3102, 0, 0.9904], ["F", "4b", 0.4001, 0.3069, 0.9365]], "relaxed_in": "r²SCAN", "starting_structure": "a calculated one from the Alexandria database"}, "ground_state": {"method": "r²SCAN", "program": "our DFT code", "energy_above_hull_meV_per_atom": 7, "magnetic_order": "none"}, "run_times": {"this_property": ["Our DFT code, r²SCAN single point with Bader charges (21 atoms, 144 k-points): 17 s on 16 vCPUs (AMD EPYC)."]}}